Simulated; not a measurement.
{"guest": "Pt", "face": "C54-TiSi₂(131)", "about": "Pt in place of Si, from the face inwards. That bears on whether it gathers at the face of a growing film of TiSi2, or is buried in it. The face was cut from the crystal with a = 4.81, b = 8.27, c = 8.54 Å, with Si and Ti outermost.", "method": "Plane-wave PAW DFT in VASP 6.6.1, with its usual datasets at 450 eV. rev-vdW-DF2 made the structures, from the proposals of the learned potential PET-MAD. RPBE, BEEF-vdW and r²SCAN+rVV10 are single points on those, with all lengths scaled to each one's own lattice. The face is an ideal one, in a small cell with no other defect, and energies are electronic unless they say otherwise. The slab is Ti20Si40, 9.8 Å thick with its lowest 18 atoms held, in a cell of 0.74 nm² by 23.3 Å. Its k-mesh is 3×2 shifted for structures and 4×4 shifted for energies, which are extrapolated from a Gaussian smearing of 0.2 eV, and have a dipole correction. The slab's runs have no spin, and each state was tested for a magnet from one start in rev-vdW-DF2. Against rev-vdW-DF2's, lengths are +0.7% in RPBE, -0.1% in BEEF-vdW, -0.4% in r²SCAN+rVV10. The guest is counted from solid Pt, and the atom that it replaces from solid Si, which needn't be in equilibrium with this compound.", "search": "One Si atom was replaced in each of 4 of its planes. At each site, PET-MAD relaxed 32 starts up to 1.5 Å off the site, and DFT the lowest one or two that stayed within 2.4 Å of it and left the other atoms on theirs. Any structure in which whole planes of the film had slid was set aside, even if lower, since these values are for the unfaulted film. The guest may be lower between the atoms, on top of the face, or where a neighbour has filled the site, none of which is sought here, and nor is any barrier.", "known_errors": ["Our check against measurements, mostly quoted ones, had only lone atoms in pure metals, with no halogen and only two on a lattice site. It added the interstitials' zero-point energies. For the deepest H's energy against the enthalpy of solution in the bulk, in 14 cases (H), rev-vdW-DF2 was off by a mean 0.11 eV (24% of their mean size), and by 21% in the changes between them, which met our mark. The first figure is 42% in RPBE, 52% in BEEF-vdW and 23% in r²SCAN+rVV10. For the face's state against the deepest, beside the enthalpy of segregation, in 15 cases (C, S, Si and H), rev-vdW-DF2 was off by a mean 0.29 eV (23% of their mean size), and by 56% in the changes between them, which missed our mark. The first figure is 25% in RPBE, 25% in BEEF-vdW and 30% in r²SCAN+rVV10. Those on a lattice site were off by 0.70 eV (50%) and 0.75 eV (79%), against measurements that we had marked beforehand as weak.", "In random samples, the differences between a case's states and tops moved by a mean 0.01 eV (1% of their mean size) and at most 0.10 eV, in 174 cases, with two more k-points each way in rev-vdW-DF2. Lone atoms' formation energies then moved by a mean 0.01 eV (1% of their mean size) and at most 0.14 eV, in 171 cases. The Bader charges' grid wasn't tested.", "Our DFT code, a second code with its own datasets, differed on the energies between states and tops by a mean 0.02 eV (1% of their mean size) and at most 0.14 eV, in 122 cases, and in r²SCAN+rVV10 by a mean 0.02 eV (1% of their mean size) and at most 0.15 eV, in 122 cases. It didn't repeat the formation energies.", "On lattice sites, a larger slab moved those differences in rev-vdW-DF2 by a mean 0.11 eV (13% of their mean size) and at most 0.53 eV, in 18 cases, and the formation energies by a mean 0.09 eV (5% of their mean size) and at most 0.59 eV, in 20 cases.", "Between the atoms, a larger slab moved those differences in rev-vdW-DF2 by a mean 0.08 eV (4% of their mean size) and at most 0.37 eV, in 9 cases, and the formation energies by a mean 0.05 eV (4% of their mean size) and at most 0.20 eV, in 9 cases.", "With three times the starts, on the same potential, 1 of 119 states and 1 of 15 tops were new or over 0.05 eV lower."], "sites": [{"site_under_the_outermost_atoms_Å": 0.0, "the_guest_lies": "in the site", "formation_energy_eV": {"rev-vdW-DF2": 0.03, "RPBE": -0.16, "BEEF-vdW": -0.11, "r²SCAN+rVV10": 0.05, "range": "0.21 eV, of values near zero", "signs": "differ"}, "energy_over_that_at_4.6_Å_eV": {"rev-vdW-DF2": -0.71, "RPBE": -0.85, "BEEF-vdW": -0.99, "r²SCAN+rVV10": -0.76, "range": "0.28 eV, 34% of their mean size", "signs": "agree"}, "in_rev-vdW-DF2": {"move_off_the_site_Å": 0.28, "height_over_the_clean_face's_outermost_atoms_Å": 0.28, "nearest_neighbours_Å": {"Si": [2.55, 2.68, 3.03], "Ti": [2.6, 2.68, 2.76, 2.88]}, "bader_charge_e": -1.15, "largest_move_of_a_film_atom_Å": 0.19, "it_and_its_neighbours_Å": "Pt 0.00 0.00 0.28; Si 1.28 -2.01 -0.63; Ti 0.70 2.34 -0.61; Ti -1.35 -2.12 -0.65; Si -2.68 0.00 0.14; Ti 2.74 -0.01 -0.03; Ti -1.31 0.59 -2.22; Si 1.41 0.60 -2.34"}}, {"site_under_the_outermost_atoms_Å": 0.5, "the_guest_lies": "in the site", "formation_energy_eV": {"rev-vdW-DF2": -0.44, "RPBE": -0.59, "BEEF-vdW": -0.5, "r²SCAN+rVV10": -0.49, "range": "0.15 eV, 30% of their mean size", "signs": "agree"}, "energy_over_that_at_4.6_Å_eV": {"rev-vdW-DF2": -1.19, "RPBE": -1.27, "BEEF-vdW": -1.37, "r²SCAN+rVV10": -1.3, "range": "0.18 eV, 14% of their mean size", "signs": "agree"}, "in_rev-vdW-DF2": {"move_off_the_site_Å": 0.47, "height_over_the_clean_face's_outermost_atoms_Å": -0.09, "nearest_neighbours_Å": {"Si": [2.41, 2.49, 2.75, 2.85], "Ti": [2.62, 2.81, 2.84]}, "bader_charge_e": -1.15, "largest_move_of_a_film_atom_Å": 0.2, "it_and_its_neighbours_Å": "Pt 0.00 0.00 -0.09; Si -0.70 -2.31 -0.12; Si 1.31 2.12 -0.12; Ti -1.41 2.20 -0.07; Si -2.72 0.07 -0.51; Ti 2.76 0.07 -0.61; Ti 0.71 -1.62 -2.32; Si 1.85 -2.16 0.08"}}, {"site_under_the_outermost_atoms_Å": 2.8, "the_guest_lies": "in the site", "formation_energy_eV": {"rev-vdW-DF2": 0.27, "RPBE": 0.21, "BEEF-vdW": 0.39, "r²SCAN+rVV10": 0.28, "range": "0.18 eV, 63% of their mean size", "signs": "agree"}, "energy_over_that_at_4.6_Å_eV": {"rev-vdW-DF2": -0.48, "RPBE": -0.47, "BEEF-vdW": -0.48, "r²SCAN+rVV10": -0.53, "range": "0.06 eV, 12% of their mean size", "signs": "agree"}, "in_rev-vdW-DF2": {"move_off_the_site_Å": 0.08, "height_over_the_clean_face's_outermost_atoms_Å": -2.76, "nearest_neighbours_Å": {"Si": [2.51, 2.54, 2.56, 2.74, 2.77], "Ti": [2.66, 2.66, 2.67, 2.75, 2.85]}, "bader_charge_e": -1.4, "largest_move_of_a_film_atom_Å": 0.15, "it_and_its_neighbours_Å": "Pt 0.00 0.00 -2.76; Si 1.33 2.08 -2.29; Si 1.24 -0.60 -0.63; Si -0.77 -2.41 -2.34; Ti -1.47 2.15 -2.21; Ti -1.43 -0.62 -0.60; Ti 0.67 -1.81 -4.60; Si -2.73 -0.01 -2.91; Ti 2.75 -0.02 -2.84; Si 1.31 0.61 -5.13; Ti -1.41 0.62 -5.17"}}, {"site_under_the_outermost_atoms_Å": 4.6, "the_guest_lies": "in the site", "formation_energy_eV": {"rev-vdW-DF2": 0.75, "RPBE": 0.68, "BEEF-vdW": 0.88, "r²SCAN+rVV10": 0.81, "range": "0.20 eV, 26% of their mean size", "signs": "agree"}, "in_rev-vdW-DF2": {"move_off_the_site_Å": 0.08, "height_over_the_clean_face's_outermost_atoms_Å": -4.51, "nearest_neighbours_Å": {"Si": [2.53, 2.56, 2.6, 2.73, 2.78], "Ti": [2.61, 2.64, 2.74, 2.76, 2.86]}, "bader_charge_e": -1.34, "largest_move_of_a_film_atom_Å": 0.11, "it_and_its_neighbours_Å": "Pt 0.00 0.00 -4.51; Si -0.73 1.77 -2.85; Si 1.33 -2.09 -5.16; Si 1.27 -0.65 -2.34; Ti 0.68 2.44 -5.16; Ti -1.42 -2.12 -5.18; Si -2.73 0.02 -4.57; Ti 2.73 -0.02 -4.57; Ti -1.44 -0.63 -2.23; Si 1.30 0.60 -6.89; Ti -1.42 0.61 -6.91"}}], "run_times": ["rev-vdW-DF2 single points on a crystal at several volumes in VASP, 3 runs (1 to 6 atoms): 353 to 784 s each on 16 vCPUs (AMD EPYC, Intel Xeon).", "RPBE single points on a crystal at several volumes in VASP, 3 runs (1 to 6 atoms): 21 to 281 s each on 16 vCPUs (AMD EPYC).", "BEEF-vdW single points on a crystal at several volumes in VASP, 3 runs (1 to 6 atoms): 395 to 917 s each on 16 vCPUs (AMD EPYC).", "r²SCAN+rVV10 single points on a crystal at several volumes in VASP, 3 runs (1 to 6 atoms): 132 to 1,004 s each on 16 vCPUs (AMD EPYC).", "a search with the learned potential PET-MAD, 5 runs (60 atoms): 45 to 68 s each on 16 vCPUs (AMD EPYC).", "rev-vdW-DF2 relaxation of a slab in VASP, with the learned potential PET-MAD choosing the steps, 7 runs (60 atoms): 701 to 1,246 s each on 16 vCPUs (AMD EPYC, Intel Xeon).", "rev-vdW-DF2 single point on a slab in VASP, with Bader's charges by critic2, 6 runs (60 atoms): 597 to 1,167 s each on 16 vCPUs (AMD EPYC, Intel Xeon).", "RPBE, BEEF-vdW and r²SCAN+rVV10 single points on a slab in VASP, 5 runs (60 atoms): 2,307 to 3,633 s each on 16 vCPUs (AMD EPYC, Intel Xeon).", "rev-vdW-DF2 test for spin in VASP, 5 runs (60 atoms): 1,121 to 1,679 s each on 16 vCPUs (AMD EPYC, Intel Xeon)."]}